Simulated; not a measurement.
{"formula": "Ba2BiAlO6", "space_group": "Fm-3m", "property": "phonon spectrum", "method": {"name": "harmonic phonons by finite displacements in r²SCAN", "program": "The DFT code for the forces and phonopy 4.13 for the interpolation, with our own scripts for the force constants and sums", "known_error": "In our tests of r²SCAN on insulators without moments, the highest optical frequency at Γ, without any longitudinal shift, was typically 1.3% from the measured one (91 crystals) and the entropy at 298 K 1.2% (62), with nine in ten within about 6 and 4%, but one soft polar mode was 30% too low."}, "notes": ["The force constants are from frozen waves at 3 distinct wavevectors, on a superlattice that is at least 11 Å across.", "The sums over the modes are given whether or not the crystal survives to each temperature, and leave out anharmonicity and thermal expansion.", "An instability between the calculated wavevectors could be missed, as could a weak one to a uniform strain.", "The Debye temperature is that of a Debye spectrum with the same mean frequency, and can lie far from the usual one, which rests on the sound waves.", "The dispersion's lines are in the reciprocal axes of the conventional cell, and run from Γ up to the wave that doubles the primitive cell. A point with * is interpolated, which is least sure for the lowest branches, and can make a real mode imaginary. Without the LO–TO splitting, its longitudinal modes may be too low at ζ = 0, and any interpolated point is less sure.", "The vibrations are calculated without spin–orbit coupling, which can shift them with such heavy atoms."], "caution": "Some of these results are doubtful; see the notes after them.", "values": {"has_imaginary_modes": false, "highest_frequency_cm-1": 695, "optical_frequencies_at_gamma_cm-1": [118, 118, 118, 129, 129, 129, 143, 143, 143, 246, 246, 246, 249, 249, 249, 343, 343, 343, 355, 355, 355, 382, 382, 534, 534, 534, 680], "frequencies_at_zone_boundary_cm-1": {"L": [86, 86, 108, 108, 108, 119, 154, 154, 173, 189, 208, 208, 208, 230, 230, 295, 300, 300, 312, 312, 325, 325, 396, 444, 468, 468, 516, 516, 654, 686], "X": [100, 100, 104, 105, 105, 146, 146, 149, 152, 153, 246, 246, 263, 263, 263, 268, 268, 283, 298, 298, 359, 359, 388, 411, 425, 545, 545, 561, 603, 687]}, "dispersion_cm-1": {"(ζ, 0, 0)": {"ζ = 0": [0, 0, 0, 118, 118, 118, 129, 129, 129, 143, 143, 143, 246, 246, 246, 249, 249, 249, 343, 343, 343, 355, 355, 355, 382, 382, 534, 534, 534, 680], "ζ = 1/2*": [77, 77, 105, 115, 115, 117, 137, 144, 144, 164, 181, 181, 257, 257, 260, 260, 267, 276, 314, 314, 355, 373, 373, 384, 386, 472, 539, 539, 575, 692], "ζ = 1": [100, 100, 104, 105, 105, 146, 146, 149, 152, 153, 246, 246, 263, 263, 263, 268, 268, 283, 298, 298, 359, 359, 388, 411, 425, 545, 545, 561, 603, 687]}, "(ζ, ζ, 0)": {"ζ = 0": [0, 0, 0, 118, 118, 118, 129, 129, 129, 143, 143, 143, 246, 246, 246, 249, 249, 249, 343, 343, 343, 355, 355, 355, 382, 382, 534, 534, 534, 680], "ζ = 1/2*": [77, 95, 105, 112, 115, 126, 147, 153, 166, 180, 198, 206, 217, 257, 268, 272, 272, 298, 303, 320, 333, 344, 393, 420, 459, 467, 516, 545, 622, 693], "ζ = 1": [100, 100, 104, 105, 105, 146, 146, 149, 152, 153, 246, 246, 263, 263, 263, 268, 268, 283, 298, 298, 359, 359, 388, 411, 425, 545, 545, 561, 603, 687]}, "(ζ, ζ, ζ)": {"ζ = 0": [0, 0, 0, 118, 118, 118, 129, 129, 129, 143, 143, 143, 246, 246, 246, 249, 249, 249, 343, 343, 343, 355, 355, 355, 382, 382, 534, 534, 534, 680], "ζ = 1/4*": [59, 59, 104, 116, 120, 120, 146, 148, 148, 150, 162, 162, 237, 243, 243, 273, 273, 295, 315, 315, 351, 351, 354, 406, 424, 424, 530, 530, 582, 693], "ζ = 1/2": [86, 86, 108, 108, 108, 119, 154, 154, 173, 189, 208, 208, 208, 230, 230, 295, 300, 300, 312, 312, 325, 325, 396, 444, 468, 468, 516, 516, 654, 686]}}, "density_of_states": {"bin_width_cm-1": 40, "percent_of_modes": [0, 2, 15, 12, 6, 7, 12, 12, 7, 3, 6, 2, 2, 7, 1, 2, 0, 3]}, "mean_frequency_cm-1": 289, "mean_frequency_by_element_cm-1": {"Ba": 119, "Bi": 168, "Al": 322, "O": 360}, "debye_temperature_of_the_mean_frequency_K": 554, "widest_gap_cm-1": 26, "branch_groups": [{"branches": 29, "range_cm-1": [0, 654], "kinetic_energy_percent": {"O": 59, "Ba": 21, "Al": 10, "Bi": 10}}, {"branches": 1, "range_cm-1": [680, 695], "kinetic_energy_percent": {"O": 97}}], "zero_point_energy_meV_per_atom": 53.7, "vibrational_free_energy_meV_per_atom": {"50 K": 54, "100 K": 52, "200 K": 40, "298 K": 21, "600 K": -79, "1000 K": -267}, "vibrational_entropy_J_per_K_mol_atoms": {"50 K": 1.4, "100 K": 5.9, "200 K": 15.5, "298 K": 23.1, "600 K": 38.9, "1000 K": 51.2}, "isochoric_heat_capacity_J_per_K_mol_atoms": {"50 K": 3.6, "100 K": 9.9, "200 K": 17.5, "298 K": 20.8, "600 K": 23.7, "1000 K": 24.5}, "isochoric_specific_heat_at_298_K_J_per_g_K": 0.342, "mean_on_site_force_constant_N_per_m": {"Ba": 129, "Bi": 460, "Al": 175, "O": 144}, "rms_displacement_along_one_axis_at_298_K_Å": {"Ba": 0.068, "Bi": 0.049, "Al": 0.065, "O": 0.084}, "rms_displacement_along_one_axis_at_0_K_Å": {"Ba": 0.033, "Bi": 0.024, "Al": 0.046, "O": 0.06}}, "structure": {"cell": {"a": 8.128}, "sites": [["Ba", "8c", 0.25, 0.25, 0.25], ["Bi", "4a", 0, 0, 0], ["Al", "4b", 0.5, 0.5, 0.5], ["O", "24e", 0.2597, 0, 0]], "relaxed_in": "r²SCAN", "starting_structure": "a calculated one from the Alexandria database"}, "ground_state": {"method": "r²SCAN", "program": "dft", "energy_above_hull_meV_per_atom": 27, "magnetic_order": "none"}, "notes_on_the_results": {"notes": ["With so small a gap the electrons are smeared by 0.15 eV, as a metal's are, which can put some of them across it.", "The band gap in r²SCAN is too small for Born charges, so the LO–TO splitting is left out near Γ, and the top of each band of modes may be too low. So may the highest frequency, and any gap between the bands may be too wide or not be real.", "The zone's boundary is listed only where a wave doubles the cell. The softest mode there has 57% of its kinetic energy on Ba and 34% on Bi, and moves the atoms mostly across the wavevector. Ba moves furthest.", "The remaining notes are on the crystal's structure and ground state.", "In r²SCAN, a gap as narrow as this crystal's is often half the real one, or less."]}, "run_times": {"this_property": ["r²SCAN single point (10 atoms, 8×8×8 k-mesh): 13 s on 4 vCPUs (AMD EPYC).", "r²SCAN single point, 12 runs: from 17 s (10 atoms, 8×8×8 k-mesh) to 40 s (20 atoms, 256 k-points) on 16 vCPUs (AMD EPYC), summing to 5.3 min.", "phonopy, phonon spectrum and thermal properties from given force constants (10 atoms): 2 s on 4 vCPUs (AMD EPYC).", "phonopy, phonon density of states from given force constants (10 atoms): 1 s on 4 vCPUs (AMD EPYC).", "phonopy, phonon dispersion from given force constants (10 atoms): 2 s on 4 vCPUs (AMD EPYC).", "Together these used 87 vCPU-minutes."]}}